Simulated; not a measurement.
{"formula": "AgPbH2Cl8", "space_group": "P-1", "property": "effective masses", "method": {"name": "r²SCAN+rVV10 without spin–orbit coupling or phonons, as the bare bands' conductivity masses, averaged over each edge's carriers at 300 K", "program": "The DFT code and BoltzTraP2 26.3.1"}, "notes": ["A carrier's mass is the harmonic mean over directions.", "The distance to the next band is the least at one k-point, among the states within 0.1 eV of the edge.", "The moments are held in their order, which a real crystal may have lost at 300 K. Another order, even of nearly the same energy, can halve or double a heavy mass.", "Values are capped at 50 mₑ. A heavier mass is only rough, and the interpolation's noise can make it far too light.", "The remaining notes are on the crystal's structure and ground state.", "Without a U, the gap in r²SCAN+rVV10 of a compound with moments on an open d shell can be several times too narrow.", "r²SCAN+rVV10 can choose the wrong magnetic order, or give one to a crystal that really has none."], "caution": "Some of these results are doubtful; see the notes after them.", "structure": {"cell": {"a": 6.092, "b": 6.516, "c": 7.32, "alpha": 88.87, "beta": 89.3, "gamma": 85.31}, "sites": [["Ag", "1a", 0, 0, 0], ["Pb", "1b", 0, 0, 0.5], ["H", "2i", 0.2651, 0.3413, 0.1828], ["Cl", "2i", 0.235, 0.8255, 0.2412], ["Cl", "2i", 0.2369, 0.8299, 0.7604], ["Cl", "2i", 0.2394, 0.2929, 0.4899], ["Cl", "2i", 0.2732, 0.3417, 0.0047]], "relaxed_in": "r²SCAN+rVV10", "starting_structure": "a calculated one from the Alexandria database"}, "values": {"electron_mass_mₑ": 17, "electron_masses_by_direction_mₑ": {"at 2° from the normal to the ab plane": 6.9, "at 7° from [1−10]": 46, "at 3° from [110]": "over 50"}, "electron_density_of_states_mass_mₑ": 12, "effective_density_of_conduction_states_at_300_K_per_cm3": 1.1e+21, "distance_to_the_next_conduction_band_of_its_spin_eV": 0.64, "hole_mass_mₑ": 8.6, "hole_masses_by_direction_mₑ": {"at 3° from [110]": 3.9, "at 22° from c": 18, "at 18° from [1−11]": 29}, "hole_density_of_states_mass_mₑ": 12, "effective_density_of_valence_states_at_300_K_per_cm3": 1.1e+21, "distance_to_the_next_valence_band_of_its_spin_eV": 0.0}, "ground_state": {"method": "r²SCAN+rVV10", "program": "dft", "energy_above_hull_meV_per_atom": 46, "magnetic_order": "antiferromagnetic"}, "notes_on_the_results": {"notes": ["Electrons: 6.88 mₑ at 2° from the normal to the ab plane, 46.4 at 7° from [1−10] and 190 at 3° from [110], with a harmonic mean of 17.4. Their density-of-states mass, with all bands and valleys, is 12.1 mₑ. At the edge's own wavevector, the next band of its spin lies 0.88 eV higher. Among the states within 0.1 eV of the edge, that vertical distance falls to about 0.64 eV.", "The gap of these bands, 0.69 eV, is well under HSE06's, 1.69, so their edges may be other states than the real ones, or have other shapes.", "The magnetic cell is twice as large as the crystal's primitive cell. That folds the bands, so the next band can be the same one, brought from another wavevector."], "on_the_method": {"known_error": "We have no test on magnets or on bands as narrow as its electrons' and holes', whose masses depend strongly on the functional, and whose real carriers often hop as small polarons."}}, "run_times": {"this_property": ["r²SCAN+rVV10 single point with band energies, 6 runs (24 atoms, 72 k-points, spin-polarised): from 42 s (bands at 63 k-points) to 2.9 min (bands at 320 k-points) on 16 vCPUs (Intel Xeon), summing to 11 min.", "BoltzTraP2, band interpolation and Boltzmann transport (24 atoms, 8 bands, 578 irreducible k-points): 9 s on 4 vCPUs (AMD EPYC).", "Together these used 2.9 vCPU-hours."]}}